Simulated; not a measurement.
{"formula": "La2Au4Ga3Ge", "space_group": "P-4m2", "property": "electric field gradients and quadrupole couplings", "method": {"name": "r²SCAN", "program": "dft", "known_error": "In our tests on 74 crystals, 83 quadrupole couplings of various elements lay typically 10% from the measured ones, and within 25% four times in five, though small ones can be far off."}, "notes": ["Spin–orbit coupling is left out, which can move the gradients at and beside Au. In our tests it moved some heavy elements' by next to nothing, and Bi's in Bi₂Se₃ by over half."], "caution": "Some of these results are doubtful; see the notes after them.", "structure": {"cell": {"a": 4.487, "c": 10.383}, "sites": [["La", "2g", 0, 0.5, 0.251], ["Au", "1a", 0, 0, 0], ["Au", "1b", 0.5, 0.5, 0], ["Au", "2g", 0, 0.5, 0.6282], ["Ga", "1c", 0.5, 0.5, 0.5], ["Ga", "2g", 0, 0.5, 0.8712], ["Ge", "1d", 0, 0, 0.5]], "relaxed_in": "r²SCAN", "starting_structure": "a calculated one from the Alexandria database"}, "values": {"sites": null}, "ground_state": {"method": "r²SCAN", "program": "dft", "energy_above_hull_meV_per_atom": 23, "magnetic_order": "none"}, "notes_on_the_results": {"notes": ["The gradients are for atoms at rest. Vzz is the tensor's principal value of largest size, in 10²¹ V/m², and η its asymmetry. C_Q is the size of eQVzz/h, for ¹⁹⁷Au, which has spin 3/2 and Q = +547 mb (Stone, IAEA, INDC(NDS)-0833, 2021). A site's number counts its element's sites in the structure's order. None is given as a value, since a gradient at Au didn't settle.", "At Au1, Vzz = −7.38 along c and η = 0, so ¹⁹⁷Au has C_Q = 97.6 MHz and its NQR line at 48.8 MHz. A coarser mesh of k-points changes it by 8%.", "At Au2, Vzz = −6.61 along c and η = 0, so ¹⁹⁷Au has C_Q = 87.5 MHz and its NQR line at 43.7 MHz. A coarser mesh of k-points changes it by 6%.", "The gradient at Au3 didn't settle, since its Vzz of about −1.69 changes by 0.49 on a coarser mesh of k-points.", "By Löwdin's projections, Au1's d orbitals hold 9.58 electrons, and dxy + dx²−y² − (dxz + dyz)/2 − dz² is +0.02, with z along the axis of Vzz; Au2's d orbitals hold 9.58 electrons, and dxy + dx²−y² − (dxz + dyz)/2 − dz² is +0.02, with z along the axis of Vzz. These counts move charge from anions to cations, so they compare only between sites with like neighbours, and to about 0.03 electron. A positive imbalance makes Vzz more positive, but uneven p orbitals, which aren't counted, often outweigh it.", "Vzz at other sites: La +4.34, Ga1 −6.36, Ga2 +0.36, Ge −6.33.", "At another element's site that isn't called unsure, a coarser mesh of k-points may change the gradient by up to a quarter, or by 0.04 × 10²¹ V/m² where it is small."]}, "run_times": {"this_property": ["r²SCAN single point with electric field gradients (10 atoms, 1,960 k-points, 800 eV cutoff): 2.5 min on 16 vCPUs (AMD EPYC).", "r²SCAN single point with electric field gradients (10 atoms, 864 k-points, 800 eV cutoff): 3.8 min on 4 vCPUs (AMD EPYC).", "r²SCAN single point (10 atoms, 432 k-points): 48 s on 4 vCPUs (AMD EPYC).", "Together these used 59 vCPU-minutes."]}}